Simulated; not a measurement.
{"fragment": "CH3C(N)NCH(CH)CH2", "formula": "C5H7N2", "face": "CoAl(110)", "about": "Part of a network of reactions for the thermal atomic layer deposition of CoAl on itself. The slab was cut from the crystal at rev-vdW-DF2's lattice (a = 2.839 Å), and is 6.2 Å thick, with its lowest 50% of atoms held and Al and Co outermost. It's the face that NiAl and RhAl have lowest in rev-vdW-DF2, and its surface energy is 5% above that of CoAl's own lowest, (210), at the middle of the film's range of chemical potentials. In rev-vdW-DF2's tests of this slab with Cl, CO and an adatom, a finer k-mesh than the energies' moved an energy of adsorption by up to 0.02 eV (0.8%), a wider cell (where the site was the same) by 0.006 eV (0.3%), and more held layers by 0.04 eV (1.9%), where the percentages are of those energies' mean size. The clean slab has no moment in rev-vdW-DF2, but r²SCAN+rVV10 has a magnetic state that is 41 meV an atom lower, which isn't used.", "method": "Plane-wave PAW DFT. rev-vdW-DF2 made the structures and vibrations, from starts that learned potentials proposed, and r²SCAN+rVV10, optB88-vdW and RPBE are single points on those structures. optB88-vdW is close kin to rev-vdW-DF2, so their agreement shows little, and RPBE has no dispersion, so it binds large fragments too weakly. A star marks what is adsorbed. Each fragment is alone in its cell on a clean face, where a film that grows is crowded and rough. Energies are electronic, with no zero-point energy unless they say so. The slab is Al32Co32, with its lowest 32 atoms held, in a cell of 0.91 nm² by 22.5 Å, with a dipole correction. Its k-mesh is 2×2 shifted for structures and 3×3 shifted for energies, which are extrapolated from a Gaussian smearing of 0.2 eV. Each energy had a search for lower electronic states. rev-vdW-DF2's also tested for a magnet, and the other methods have spin only where it found one. Free molecules and solids were relaxed in rev-vdW-DF2 too, in cells and meshes of their own, and each method has one cutoff for them and the slab. Atoms count as bonded within 1.22 times the sum of their covalent radii plus 0.1 Å, and hollows of different stacking aren't told apart. Wavenumbers are with the slab held still, so by the reduced mass the stretch of a bond to one of its atoms is too low, by up to about half where that atom is much the lighter.", "search": "The learned potential PET-MAD relaxed 112 starts, which were made by docking it at random sites. It then tried 96 changes to the lowest. Another learned potential relaxed 144 more starts. DFT relaxed 2 of the proposed structures.", "known_errors": ["Against 9 binding energies of H, O and small molecules on Ru, Rh and Ir, derived from measurements, the mean absolute error was 0.33 eV (29% of the mean size) in rev-vdW-DF2, 0.49 (43%) in r²SCAN+rVV10, 0.33 (29%) in optB88-vdW and 0.29 (25%) in RPBE. In rev-vdW-DF2, all of them were too strong. RPBE's error is mostly that of NH₃ and two alkanes, which it binds too weakly or not at all. In rev-vdW-DF2, 7 differences between them of over 0.2 eV (0.61 on average) were 25% off, and 100% had the right sign. So rev-vdW-DF2 missed our pass mark (0.2 eV and 25%, with differences under 50% off and 85% right in sign). Trends between faces are barely tested. No measured case had a halogen, a precursor or a large ligand, or was on Mo or a compound.", "A random 75 early fragments were searched again, about three times as hard and from another seed. In rev-vdW-DF2 that found a state over 0.1 eV lower (3% of a mean formation energy) in 6 of them, by at most 0.8 eV. The larger ones among them had had about 50 to 65 starts on PET-MAD, where later ones have 112."], "first_starts_that_became_something_else_on_PET-MAD": {"cyclo[CH(NC(CH3)(N))CH2CH]*": 11, "cyclo[C(CH3)N(CH(CH)(CH2))N]*": 5, "CH3C(N)NC(CH)CH2* + H*": 4, "CH3C(N)NCHCHCH2*": 4, "others": 12}, "formation_energy_eV": {"reaction": "5 CH4(g) + 2 NH3(g) → CH3C(N)NCH(CH)CH2* + 9.5 H2(g)", "rev-vdW-DF2": 4.74, "r²SCAN+rVV10": 5.17, "optB88-vdW": 4.78, "RPBE": 7.55, "range": "2.81 eV, 51% of their mean size (0.43 eV without RPBE)", "signs": "agree"}, "in_rev-vdW-DF2": {"bonded": "C to 1 Al and 2 Co; C to 1 Al; C to 1 Al and 1 Co; N to 1 Al and 1 Co; C to 1 Co; N to 1 Al and 2 Co", "bonds_to_the_slab_Å": {"C1–Co(s)": [1.96, 2.15], "C1–Al(s)": [2.05], "C3–Al(s)": [2.31], "C5–Co(s)": [2.13], "C5–Al(s)": [2.38], "N8–Al(s)": [2.01], "N8–Co(s)": [2.05], "C9–Co(s)": [2.04], "N14–Al(s)": [1.89], "N14–Co(s)": [1.89, 2.06]}, "own_bonds_Å": {"C1–C3": 1.6, "C3–C5": 1.56, "C3–N8": 1.5, "N8–C9": 1.39, "C9–C10": 1.5, "C9–N14": 1.36}, "bader_charge_e": -2.62, "bader_charges_e": {"C1": -0.75, "C3": 0.22, "C5": -0.36, "N8": -1.27, "C9": 0.76, "C10": 0.03, "N14": -1.4}, "work_function_eV": {"clean": 5.0, "with_it": 3.91}, "d_band_centre_of_the_bonded_atoms_when_clean_eV": -0.72, "largest_move_of_a_slab_atom_Å": 0.3, "wavenumbers_cm-1": "110 137 177 226 285 302 327 362 365 421 439 488 495 522 583 594 621 695 764 830 896 978 984 1004 1017 1080 1137 1172 1212 1253 1319 1355 1373 1424 1430 2908 2918 2936 2990 2996 3030 3058", "poses_and_their_eV_above_it_on_the_structures_mesh": [["C to 1 Al and 2 Co; C to 1 Al; C to 1 Al and 1 Co; N to 1 Al and 1 Co; C to 1 Co; N to 1 Al and 2 Co", 0.0], ["C to 1 Al and 2 Co; C to 1 Al and 1 Co; N to 1 Al; N to 1 Al and 2 Co", 0.55]], "structure_Å": "C1 0.00 0.00 1.26; H2 0.47 -0.59 2.05; C3 -1.06 0.95 1.98; H4 -0.83 0.94 3.06; C5 -2.52 0.43 1.73; H6 -3.26 1.03 2.28; H7 -2.54 -0.58 2.18; N8 -0.86 2.35 1.48; C9 -1.74 3.37 1.83; C10 -2.57 3.39 3.08; H11 -2.10 4.11 3.77; H12 -2.63 2.42 3.58; H13 -3.58 3.76 2.86; N14 -1.60 4.51 1.10; Al(s) -1.25 0.52 -0.28; Co(s) 1.30 0.45 -0.14; Co(s) -0.26 -1.62 -0.13; Co(s) -3.59 0.59 -0.10; Al(s) 0.58 2.74 0.13; Co(s) -1.97 2.91 -0.14; Al(s) -2.96 5.36 0.09; Co(s) -0.29 5.06 -0.15"}, "run_times": ["a search for a fragment's poses with the learned potential PET-MAD (78 atoms): 826 s on 16 vCPUs (Intel Xeon).", "relaxations with a learned potential, and not DFT (78 atoms): 23 s on one shared H100.", "rev-vdW-DF2 relaxation of a slab, 3 runs (64 to 78 atoms): 17 to 82 s each on 16 vCPUs (AMD EPYC, Intel Xeon).", "rev-vdW-DF2 single point on a slab, with a search for lower electronic states, 3 runs (64 to 78 atoms): 11 to 417 s each on 16 vCPUs (AMD EPYC).", "r²SCAN+rVV10 single point on a slab, with a search for lower electronic states, 2 runs (64 to 78 atoms): 62 to 131 s each on 16 vCPUs (AMD EPYC).", "optB88-vdW single point on a slab, with a search for lower electronic states, 2 runs (64 to 78 atoms): 23 to 38 s each on 16 vCPUs (AMD EPYC).", "RPBE single point on a slab, with a search for lower electronic states, 2 runs (64 to 78 atoms): 15 to 39 s each on 16 vCPUs (AMD EPYC, Intel Xeon).", "rev-vdW-DF2 force constants of an adsorbate by finite differences in the DFT code, 3 runs (78 atoms): 286 to 910 s each on 16 vCPUs (AMD EPYC, Intel Xeon)."]}